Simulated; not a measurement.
{"formula": "GaAsS4", "space_group": "P2_1/c", "property": "one free layer's structure and bands, and the energy to peel it off the crystal", "method": {"name": "r²SCAN+rVV10, with HSE06 for the gap that is marked so", "program": "dft", "known_error": "In our tests its exfoliation energies lay within the wide scatter of measurements for three crystals and 35% under the one measurement for a fourth, the gaps of 11 monolayers were on average a fifth narrower than tunnelling spectra give on a substrate (which itself narrows them), and the ionisation energies of three dichalcogenides were within 0.15 eV of the usual values on a substrate, so that with the narrow gaps their affinities came out 0.4 to 0.6 eV too large, while wide-gap BN's ionisation energy was 1.5 eV too small. Those tests were all without HSE06."}, "notes": ["The layer's values leave out spin–orbit coupling.", "The shortest contact between the crystal's layers is S–S.", "The layer was relaxed with about 14 Å of vacuum between its images, keeping its symmetry, and wasn't tested for distortions or unstable vibrations. Its cell is converged to about 0.3% by its stress, with any steps made between relaxations in fixed cells.", "The space group and the ground state are the bulk crystal's, as are the sizes of the errors in the later notes, though their warnings about the method hold for the layer too.", "The remaining notes are on the crystal's structure and ground state.", "The gap in r²SCAN+rVV10 is typically 20 to 30% too narrow, by our tests."], "caution": "Some of these results are doubtful; see the notes after them.", "values": {"exfoliation_energy_meV_per_Å2": 15.1, "exfoliation_energy_meV_per_atom": 60, "layer_band_gap_eV": 2.16, "layer_gap_is_direct": true, "layer_valence_top_at": "Γ", "layer_conduction_bottom_at": "Γ", "layer_band_gap_hse06_eV": 2.97, "layer_ionisation_energy_eV": 6.39, "layer_electron_affinity_eV": 4.23, "layer_magnetic_order": "none", "layer_thickness_between_outermost_nuclei_Å": 3.54, "layer_strain_when_freed_percent": {"least": -3.0, "greatest": 1.5}, "layer_spacing_in_the_crystal_Å": 6.06, "shortest_contact_between_layers_Å": 3.41}, "structure": {"free_layer": {"layer_group_in_its_standard_setting": "p2_1/b11", "cell": {"a": 7.714, "b": 12.229, "gamma": 90.0}, "columns": ["element", "x", "y", "height_Å"], "atoms": [["Ga", 0.5388, 0.3265, -0.802], ["Ga", 0.9612, 0.8265, -0.802], ["Ga", 0.0388, 0.1735, 0.802], ["Ga", 0.4612, 0.6735, 0.802], ["As", 0.7402, 0.5831, -0.908], ["As", 0.7598, 0.0831, -0.908], ["As", 0.2402, 0.9169, 0.908], ["As", 0.2598, 0.4169, 0.908], ["S", 0.5303, 0.1585, -1.772], ["S", 0.9697, 0.6585, -1.772], ["S", 0.7258, 0.916, -1.627], ["S", 0.7742, 0.416, -1.627], ["S", 0.0005, 0.1655, -1.472], ["S", 0.4995, 0.6655, -1.472], ["S", 0.2295, 0.8995, -1.265], ["S", 0.2705, 0.3995, -1.265], ["S", 0.7295, 0.6005, 1.265], ["S", 0.7705, 0.1005, 1.265], ["S", 0.5005, 0.3345, 1.472], ["S", 0.9995, 0.8345, 1.472], ["S", 0.2258, 0.584, 1.627], ["S", 0.2742, 0.084, 1.627], ["S", 0.0303, 0.3415, 1.772], ["S", 0.4697, 0.8415, 1.772]], "relaxed_in": "r²SCAN+rVV10"}, "bulk_crystal": {"cell": {"a": 8.299, "b": 7.953, "c": 12.043, "beta": 133.14}, "sites": [["Ga", "4e", 0.1293, 0.0328, 0.3845], ["As", "4e", 0.1393, 0.2417, 0.6449], ["S", "4e", 0.2189, 0.7255, 0.9997], ["S", "4e", 0.2451, 0.011, 0.7772], ["S", "4e", 0.2504, 0.2284, 0.0261], ["S", "4e", 0.2807, 0.0297, 0.2825]], "relaxed_in": "r²SCAN+rVV10", "starting_structure": "a guess, made by putting other elements into another crystal's structure, and relaxing or resizing it with learned potentials"}}, "ground_state": {"method": "r²SCAN+rVV10", "program": "dft", "energy_above_hull_meV_per_atom": 75, "magnetic_order": "none"}, "notes_on_the_results": {"notes": ["Where the edges lie is less sure than the gap, since other valleys may come close.", "In HSE06, by the DFT code, at the same positions and without spin–orbit coupling, the layer's gap is 2.97 eV, direct or nearly so. The crystal's gap in HSE06 is 2.79 eV."]}, "run_times": {"this_property": ["r²SCAN+rVV10 single point, 12 runs (24 atoms, 30 k-points): 7 to 12 s each on 16 vCPUs (AMD EPYC), summing to 1.8 min.", "r²SCAN+rVV10 single point, 2 runs (24 atoms, 6 k-points, cell with vacuum): 26 to 33 s each on 4 vCPUs (AMD EPYC).", "r²SCAN+rVV10 relaxation in a fixed cell, 6 runs (24 atoms, 6 k-points, cell with vacuum): from 16 s (5 steps) to 19 s (6 steps) on 16 vCPUs (AMD EPYC), summing to 1.8 min.", "r²SCAN+rVV10 single point with band energies, 2 runs (24 atoms, 6 k-points, cell with vacuum): 18 s (bands at 12 k-points) and 37 s (bands at 32 k-points) on 16 vCPUs (AMD EPYC).", "HSE06 single point with band energies, 2 runs (24 atoms): 29 s (3×3×3 k-mesh, bands at 3 k-points) and 31 s (4 k-points, bands at 1 k-point, cell with vacuum) on 32 vCPUs (AMD EPYC).", "Together these used 1.8 vCPU-hours."]}}